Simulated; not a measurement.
{"formula": "ScPtAl5", "space_group": "P4/mmm", "property": "electric field gradients and quadrupole couplings", "method": {"name": "r²SCAN", "program": "dft", "known_error": "These runs use's own PAW data, which differ from the ground state's."}, "notes": ["The gradients are for atoms at rest. Vzz is the tensor's principal value of largest size. A coupling is the size of eQVzz/h, for the isotope's tabulated quadrupole moment Q (Stone, IAEA, INDC(NDS)-0833, 2021). A site's number counts its element's sites in the structure's order.", "Spin–orbit coupling is left out, which can move the gradients at and beside Pt. In our tests it moved some heavy elements' by next to nothing, and Bi's in Bi₂Se₃ by over half.", "We haven't compared a gradient at Pt with measurement, so the known error doesn't cover it."], "caution": "Some of these results are doubtful; see the notes after them.", "values": {"sites": {"Sc": {"Vzz_1e21_V_per_m2": -0.06, "asymmetry": 0.0, "isotope": "45Sc", "quadrupole_coupling_size_MHz": 0.317, "highest_NQR_line_MHz": 0.068}, "Pt": {"Vzz_1e21_V_per_m2": 8.06, "asymmetry": 0.0, "Vzz_axis": "along c"}, "Al1": {"Vzz_1e21_V_per_m2": 0.87, "asymmetry": 0.0, "isotope": "27Al", "quadrupole_coupling_size_MHz": 3.09, "highest_NQR_line_MHz": 0.927}, "Al2": {"Vzz_1e21_V_per_m2": 3.74, "asymmetry": 0.39, "isotope": "27Al", "quadrupole_coupling_size_MHz": 13.3, "highest_NQR_line_MHz": 3.87}}}, "structure": {"cell": {"a": 4.228, "c": 6.721}, "sites": [["Sc", "1a", 0, 0, 0], ["Pt", "1b", 0, 0, 0.5], ["Al", "1c", 0.5, 0.5, 0], ["Al", "4i", 0, 0.5, 0.2912]], "relaxed_in": "r²SCAN", "starting_structure": "a calculated one from the Alexandria database"}, "ground_state": {"method": "r²SCAN", "program": "dft", "energy_above_hull_meV_per_atom": 37, "magnetic_order": "none"}, "notes_on_the_results": {"notes": ["By Löwdin's projections in the DFT code, Pt's d orbitals hold 9.01 electrons, and dxy + dx²−y² − (dxz + dyz)/2 − dz² is −0.02, with z along the axis of Vzz. These counts move charge from anions to cations, so they compare only between sites with like neighbours, and to about 0.03 electron. A positive imbalance makes Vzz more positive, but uneven p orbitals, which aren't counted, often outweigh it.", "The gradient at Pt is what is left of large parts that cancel.", "At Sc, Al1 and Al2, a coarser mesh of k-points may change the gradient by up to a quarter, or by 0.04 × 10²¹ V/m² where it is small."]}, "run_times": {"this_property": ["r²SCAN single point with electric field gradients (7 atoms, 3,200 k-points): 40 s on 4 vCPUs (Intel Xeon).", "r²SCAN single point with electric field gradients on a coarser k-mesh as a check (7 atoms, 1,536 k-points): 34 s on 4 vCPUs (Intel Xeon).", "r²SCAN single point (7 atoms, 720 k-points): 9 s on 4 vCPUs (AMD EPYC).", "Together these used 5.5 vCPU-minutes."]}}